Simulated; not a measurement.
{"formula": "C4H8ClLiO2", "space_group": "P2_12_12_1", "property": "lattice thermal conductivity", "of": {"temperature_K": 600}, "method": {"name": "the phonons' Boltzmann equation with three-phonon, four-phonon and isotope scattering, and wave-like tunnelling between branches, on forces from r²SCAN+rVV10", "program": "The DFT code, phono3py 4.13 and FourPhonon 1.3, with our own scripts for the force constants", "known_error": "In our tests near 300 K, some in PBEsol, crystals that were too anharmonic for this method or had imaginary modes came out at 0.3 to 4 times the measured value."}, "notes": ["An element's sites are numbered in the order in which the structure lists them.", "Wavevectors q are in the reciprocal axes of the conventional cell.", "The remaining notes are on the crystal's structure and ground state.", "The gap in r²SCAN+rVV10 is typically 20 to 30% too narrow, by our tests."], "caution": "Some of these results are doubtful; see the notes after them.", "structure": {"cell": {"a": 7.114, "b": 7.437, "c": 11.359}, "sites": [["Li", "4a", 0.1393, 0.1226, 0.0366], ["H", "4a", -0.0037, 0.0333, 0.4706], ["H", "4a", 0.0391, 0.3333, 0.6042], ["H", "4a", 0.033, 0.8536, 0.6781], ["H", "4a", 0.0441, 0.2429, 0.4002], ["H", "4a", 0.0775, 0.5253, 0.2468], ["H", "4a", 0.0791, 0.0583, 0.7555], ["H", "4a", 0.0978, 0.8663, 0.2964], ["H", "4a", 0.1465, 0.6819, 0.8555], ["C", "4a", 0.0647, 0.0097, 0.2878], ["C", "4a", 0.0844, 0.1008, 0.4059], ["C", "4a", 0.1043, 0.8233, 0.8623], ["C", "4a", 0.1209, 0.9172, 0.7451], ["O", "4a", 0.1894, 0.0897, 0.2033], ["O", "4a", 0.2245, 0.9092, 0.9466], ["Cl", "4a", 0.1827, 0.6298, 0.4813]], "relaxed_in": "r²SCAN+rVV10", "starting_structure": "a measured one from the Crystallography Open Database"}, "values": {"conductivity_W_per_m_K": null}, "ground_state": {"method": "r²SCAN+rVV10", "program": "dft", "energy_above_hull_meV_per_atom": 194, "magnetic_order": "none"}, "notes_on_the_results": {"notes": ["The conductivity isn't settled, since the calculation gives its phonons a mean width of 32.2% of their frequencies, counting none as over 100%, which is too wide for the method, whose limit is 8%. That width may be the method's error, since the crystal has stiff bonds, with phonons up to 3114 cm⁻¹, and where such bonds swing, as in a molecular ion, this method can overstate four-phonon scattering. Without four-phonon scattering, whose calculated rates are unsure once they are so high, the mean width would be 3.9%. The fitted force constants give no imaginary phonon.", "The solution itself came to 3.07 W/(m K), as a mean over directions. That and the figures below may be far off, and count as no values. In our tests, crystals that were too anharmonic mostly came out at 0.4 to 0.9 times their measured conductivities, but CuI at 4 times. The force constants were fitted to the forces in 70 randomly displaced supercells, with Born charges found by perturbation theory with r²SCAN.", "By direction, the solution came to 3.42 W/(m K) along a, 3.68 along b and 2.10 along c.", "The heat capacity is 2.66 MJ/(m³ K). In displacements as large as classical thermal motion's, the cubic forces are 17% of the harmonic ones. The strongest bonds set that figure, which says little of a loosely held atom. Over all the modes, most of which carry little heat, the phonons' widths are on average 32.2% of their frequencies, and would be 3.9% without four-phonon scattering. Four-phonon collisions make 54% of the scattering of those that carry the heat.", "Half of the heat is carried by phonons below 34 cm⁻¹, and nine tenths below 377, in a spectrum that reaches 3114 and whose widest gap runs from 1485 to 2993. Half is carried by free paths of over 0.69 nm, in modes that hold 0.44% of the heat capacity. Half is carried by phonons that are faster than 1.7 km/s, and half by those that live longer than 0.50 ps. These medians follow whichever modes still carry the heat, so more scattering can raise them.", "By frequency, in steps of 50 cm⁻¹ from zero, the shares of the heat are 62, 12, 6, 7, 0, 0, 0, 5 and 3%, with 4% above 450. By branch, counted from the lowest at each wavevector, the first 6 carry 28, 24, 9, 2, 1 and 1%, and the other 186 together 35%.", "These are the 8 modes with the largest shares of the heat on this mesh of 75 wavevectors, each with its number of equivalent wavevectors, its frequency, speed and lifetime, and their joint share: branch 2 at q = (0, 1/5, 1/3), ×4, 30 cm⁻¹, 1.9 km/s, 1.8 ps, 7.5%; branch 1 at q = (1/5, 1/5, 0), ×4, 22 cm⁻¹, 1.7 km/s, 2.0 ps, 6.6%; branch 1 at q = (0, 1/5, 0), ×2, 18 cm⁻¹, 1.9 km/s, 2.6 ps, 6.5%; branch 3 at q = (0, 1/5, 0), ×2, 30 cm⁻¹, 3.1 km/s, 0.86 ps, 5.3%; branch 2 at q = (1/5, 0, 0), ×2, 24 cm⁻¹, 2.4 km/s, 1.2 ps, 4.7%; branch 2 at q = (0, 1/5, 0), ×2, 23 cm⁻¹, 2.4 km/s, 1.1 ps, 4.2%; branch 2 at q = (0, 0, 1/3), ×2, 26 cm⁻¹, 2.5 km/s, 0.80 ps, 3.7%; branch 1 at q = (0, 0, 1/3), ×2, 23 cm⁻¹, 2.0 km/s, 1.1 ps, 3.4%. The modes nearest Γ also stand for the longer waves that the mesh misses, so their shares, and those of the lowest frequencies, depend on the mesh. The four-phonon rates are sampled at random, so the lifetime and share of a mode that is scattered mostly that way can be far off.", "It would be 5% higher without four-phonon scattering, the same with one isotope of each element, and the same by relaxation times, which treat every collision as resisting the flow. Tunnelling between modes gives 98% of it, or 3.0 W/(m K), which is left out of the shares of the heat above. In grains of 100 nm, whose walls scatter every phonon, it is 3.07 W/(m K), or 100% as much. That includes 3.0 W/(m K) of tunnelling, which was calculated again with the walls' scattering added to the modes' widths. Of the heat in those grains, tunnelling aside, half is carried below 34 cm⁻¹ and nine tenths below 378, and the lowest three branches carry 61%. With tunnelling, the conductivity within such a grain is 3.42 W/(m K) along a, 3.68 along b and 2.10 along c. Tunnelling isn't calculated again for the mean values without four-phonon scattering and with one isotope of each element, but is held at 3.0 W/(m K).", "By the fitted force constants, the lowest optical mode at Γ is 44 cm⁻¹, with 40% of its kinetic energy on C (12% on C1 and 10% on C4), 29% on Cl, 15% on H and 12% on O; and the lowest mode of the waves that double the cell, at q = (0, 0, 1/2), is 31 cm⁻¹, with 33% of its kinetic energy on Cl, 32% on C (11% on C3 and 10% on C2) and 22% on O (15% on O2). Under 40 cm⁻¹ the fit can be off by tens of cm⁻¹, and can hide a weak instability. A mode can be low because its atoms are heavy, so these shares needn't show which atom is held most loosely.", "At 600 K its phonons are strongly damped. Heat then also shifts their frequencies, which is left out, and can change the value by a third or more. The widths and the four-phonon share may be too high, and the conductivity too low, since the crystal has stiff bonds, with phonons up to 3114 cm⁻¹, and where such bonds swing, as in a molecular ion, this method can overstate four-phonon scattering. Hydrogen's zero-point motion is large, and its effect on the force constants is left out. In our test, r²SCAN gave LiH 1.5 times its measured conductivity, and NaH 3 times a pressed pellet's.", "In its harmonic spectrum, by frozen waves, a mode at Γ or on the zone's boundary is too soft, beside the calculation's noise, to be sure of its frequency or that it's real."]}, "run_times": {"this_property": ["Drawing of randomly displaced supercells: 18 s on 4 vCPUs (AMD EPYC).", "r²SCAN+rVV10 single point, 74 runs: from 5 s (192 atoms, 2 k-points) to 60 s (320 atoms, 4 k-points) on 16 vCPUs, summing to 26 min.", "r²SCAN DFPT permittivity and Born charges with their ground state (64 atoms, 18 k-points, further k-points of its own for the field's response): 13 s on 16 vCPUs (AMD EPYC).", "phono3py and FourPhonon, phonon Boltzmann transport with three-phonon scattering and randomly sampled four-phonon processes, after a fit of force constants to given forces (64 atoms, 75 three-phonon q-points): 36 min on 32 vCPUs (AMD EPYC).", "Together these used 26 vCPU-hours."]}}